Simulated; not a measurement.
{"formula": "KNpN2", "space_group": "C2/m", "property": "band gap", "method": {"name": "HSE06, without phonons or spin–orbit coupling", "program": "dft", "known_error": "We have no test on such magnets, and in our tests on four magnetic dioxides of actinides HSE06 missed the measured gap by 0.3 eV on average."}, "notes": ["Whether the gap is direct is judged in the zone of the magnetic cell, which is twice as large as the crystal's primitive cell and folds its bands.", "Spin–orbit coupling, which is left out, splits a partly filled f shell, and may change this gap markedly.", "The remaining notes are on the crystal's structure and ground state.", "A partly filled 5f shell has several states in r²SCAN, and a calculation can end in one that is up to 0.1 eV per atom above the lowest, with another gap and another ranking of the magnetic orders. An order of the 5f electrons can distort a crystal far more here than it really does: in our tests it strained a cubic one by 3.5%.", "The ground state's moments on neptunium are the spins alone, without the orbital moments that spin–orbit coupling brings. The real moments on neptunium, and their order, may be quite different, or they may vanish.", "r²SCAN puts the filled 5f levels of neptunium too high and the empty ones too low, so the real gap may be much wider than r²SCAN's.", "r²SCAN can choose the wrong magnetic order, or give one to a crystal that really has none."], "caution": "The crystal's structure or ground state is in some doubt; see the notes after the results.", "values": {"band_gap_eV": 2.84, "gap_type": "indirect", "least_direct_gap_eV": 2.95, "band_gap_with_spin_orbit_eV": null}, "structure": {"cell": {"a": 5.885, "b": 3.75, "c": 6.518, "beta": 102.9}, "sites": [["K", "2a", 0, 0, 0], ["Np", "2d", 0, 0.5, 0.5], ["N", "4i", 0.2616, 0, 0.6701]], "relaxed_in": "r²SCAN", "starting_structure": "a calculated one, made by putting other elements into a structure from the Materials Project or the Crystallography Open Database and relaxing it with the learned potential PET-OMat"}, "ground_state": {"method": "r²SCAN", "program": "dft", "energy_above_hull_meV_per_atom": 0, "band_gap_eV": 1.35, "band_gap_with_spin_orbit_eV": 1.18, "magnetic_order": "antiferromagnetic", "kind_of_order_is_decided_in_this_method": false}, "notes_on_the_results": {"notes": ["HSE06 with spin–orbit coupling isn't set up here for magnets. The change that the coupling makes in r²SCAN would leave a gap of 2.67 eV, but what it does to this partly filled shell there needn't hold in HSE06.", "The remaining notes are on the crystal's structure and ground state.", "The crystal's relaxation began in space group R-3m with 4 atoms in the primitive cell, and didn't keep that symmetry.", "The pattern of the opposed spins is in doubt, since the order that was lowest in rougher runs seems to lack a change of structure by which the ground state gained.", "Against the structure on which the magnetic orders were first compared, the lowest one's relaxation strains the crystal by up to 6.4% and shifts atoms by up to 0.24 Å."]}, "run_times": {"this_property": ["HSE06 single point with band energies, 2 runs (8 atoms, 72 k-points, bands at 6 k-points, spin-polarised): 2.7 to 2.9 min each on 16 vCPUs (AMD EPYC).", "PBEsol+U single point, 2 runs (8 atoms, 30 k-points, spin-polarised): 9 to 14 s each on 4 vCPUs (AMD EPYC).", "PBEsol+U search for the lowest filling of the orbitals (8 atoms, 30 k-points, spin-polarised, light settings): 62 s on 4 vCPUs (AMD EPYC).", "Together these used 94 vCPU-minutes."]}}